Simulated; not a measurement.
{"formula": "C11H11CdNO5", "space_group": "P-1", "property": "spin–orbit splittings at the band edges", "method": {"name": "r²SCAN with spin–orbit coupling", "program": "dft", "known_error": "In our tests on 11 semiconductors with no atom heavier than tellurium, r²SCAN's split-off energies were typically 5% under the measured ones (in Carrier and Wei, arXiv:cond-mat/0403409), while its gaps are usually too narrow, and its spin splittings have had only one test against measurement (Sakano et al., arXiv:1205.3005)."}, "notes": ["The bands, and so the gap, were made self-consistent with spin–orbit coupling, with no atom moved.", "The crystal has an inversion, which with time reversal keeps every level twofold, so no band's spins are split.", "Coordinates of k are in the reciprocal axes of the conventional cell.", "The remaining notes are on the crystal's structure and ground state.", "The gap in r²SCAN+rVV10 is typically 20 to 30% too narrow, by our tests."], "values": {"r²SCAN_gap_without_the_coupling_eV": 3.52, "r²SCAN_gap_with_the_coupling_eV": 3.52, "valence_top_at": "Γ", "conduction_bottom_at": "near k = (−0.35, 0.06, 0.54)", "valence_spin_splitting_meV": 0, "valence_spin_splitting_coefficient_α_eV_Å": 0, "conduction_spin_splitting_meV": 0, "conduction_spin_splitting_coefficient_α_eV_Å": 0}, "structure": {"cell": {"a": 7.324, "b": 9.652, "c": 9.787, "alpha": 117.9, "beta": 103.78, "gamma": 91.53}, "sites": [["N", "2i", 0.1779, 0.1643, 0.154], ["H", "2i", -0.0084, 0.0247, 0.19], ["H", "2i", 0.0334, 0.7711, 0.7286], ["H", "2i", 0.055, 0.3548, 0.1647], ["H", "2i", 0.1632, 0.169, 0.3671], ["H", "2i", 0.2409, 0.2085, 0.7417], ["H", "2i", 0.2434, 0.9377, 0.0154], ["H", "2i", 0.3437, 0.9902, 0.528], ["H", "2i", 0.3171, 0.7142, 0.6254], ["H", "2i", 0.4077, 0.1037, 0.0603], ["H", "2i", 0.398, 0.0512, 0.2116], ["H", "2i", 0.4384, 0.6909, 0.3988], ["Cd", "2i", 0.2616, 0.5327, 0.0171], ["C", "2i", 0.0579, 0.8762, 0.3802], ["C", "2i", 0.0682, 0.146, 0.2516], ["C", "2i", 0.1221, 0.7488, 0.2501], ["C", "2i", 0.1358, 0.1178, 0.6359], ["C", "2i", 0.1587, 0.2799, 0.1167], ["C", "2i", 0.1932, 0.9945, 0.5165], ["C", "2i", 0.3152, 0.0579, 0.1068], ["C", "2i", 0.3695, 0.5313, 0.7678], ["C", "2i", 0.3967, 0.6205, 0.5695], ["C", "2i", 0.4332, 0.5135, 0.6273], ["C", "2i", 0.4638, 0.6076, 0.4437], ["O", "2i", 0.0326, 0.6074, 0.1752], ["O", "2i", 0.2498, 0.3033, 0.0348], ["O", "2i", 0.2682, 0.7843, 0.2188], ["O", "2i", 0.2658, 0.6313, 0.8258], ["O", "2i", 0.4249, 0.4398, 0.8261]], "relaxed_in": "r²SCAN+rVV10", "starting_structure": "a measured one from the Crystallography Open Database"}, "ground_state": {"method": "r²SCAN+rVV10", "program": "dft", "energy_above_hull_meV_per_atom": 157, "magnetic_order": "none"}, "notes_on_the_results": {"notes": ["Without the coupling, neither edge is a threefold level that lies clear of the other bands, so no split-off energy is given."]}, "run_times": {"this_property": ["r²SCAN single point, 2 runs (58 atoms): 12 s (24 k-points) and 19 s (80 k-points) on 16 vCPUs (AMD EPYC).", "r²SCAN single point with band energies, 2 runs (58 atoms, 24 k-points): 27 s (bands at 77 k-points) and 33 s (bands at 98 k-points) on 16 vCPUs (AMD EPYC).", "r²SCAN+SOC single point with band energies (58 atoms, 24 k-points, with a search for the band edges over many further k-points): 49 s on 16 vCPUs (AMD EPYC).", "Together these used 37 vCPU-minutes."]}}